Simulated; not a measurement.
{"formula": "GdFe5", "space_group": "P6/mmm", "property": "orbital make-up of the electronic states", "method": {"name": "r²SCAN, with Löwdin's projections of the states", "program": "our DFT code", "known_error": "In our tests on 61 crystals, our DFT code and VASP agreed within 0.05 eV on a centre and 1 point on a share nine times in ten, but another choice of orbitals often changes a share by 10 to 60% of itself, and typically moves a centre by 0.1 eV, or by 0.3 for an early metal's d and 0.7 for a metal's p."}, "notes": ["Our DFT code projects the states on free atoms' orbitals, made orthogonal by Löwdin's method, and our own script averages over energy, so counts and shares are approximate.", "A shell's centre is the mean energy of the middle 80% of its filled states, over all its element's atoms, and its marks are the means around their 10% and 90% points. Its count includes its share of the bonds, so a formally empty shell has one too.", "r²SCAN puts Gd's filled 4f states about 3 eV too high, and its empty ones too low.", "Energies are from the Fermi level, and states are counted down to −12 eV, or −17 for Gd 5d. A shell may have gaps between its marks, so its centre is a mean and needn't be a level. Weight in a distant band can pull a mark far out, and the centre too.", "Densities of states are of both spins, and are converged to about 5%, except beside narrow peaks and in dips. Those at the Fermi level are averaged over about 0.1 eV, so beside a steep edge they take in its tail.", "The rest of the states lies in shells that aren't named, such as most elements' outer s, or in no orbital, as between the atoms. Most metals' empty p shells aren't projected on, so their neighbours' counts and shares take in part of that weight.", "The d shell of Gd is wide enough to take in part of the neighbours' states, so its weight in the filled states and at the Fermi level can be too high.", "These states are calculated without spin–orbit coupling, which would split Gd 4f.", "The remaining notes are on the crystal's structure and ground state.", "r²SCAN puts the magnetic metals Cr, Fe and Co too low in energy beside many of their compounds, so one that has been made can seem unstable, most of all where that element is among its competing phases.", "r²SCAN can give a metal moments that are too large, or that the real one lacks, and can choose the wrong order."], "structure": {"cell": {"a": 5.166, "c": 3.928}, "sites": [["Gd", "1a", 0, 0, 0], ["Fe", "2c", "1/3", "2/3", 0], ["Fe", "3g", 0.5, 0, 0.5]], "relaxed_in": "r²SCAN", "starting_structure": "a calculated one from the Materials Project"}, "values": {"filled_shells": {"Gd 5d": {"electrons_per_atom": 2.5, "centre_eV": -2.24, "lower_mark_eV": -4.6, "upper_mark_eV": -0.5}, "Gd 4f": {"electrons_per_atom": 7.0, "centre_eV": -4.73, "lower_mark_eV": -4.8, "upper_mark_eV": -4.7}, "Fe 3d": {"electrons_per_atom": 6.7, "centre_eV": -2.42, "lower_mark_eV": -4.2, "upper_mark_eV": -0.7}}, "states_at_the_fermi_level_per_eV_per_atom": 0.72, "mean_states_per_eV_per_atom_in_ranges_from_the_fermi_level": {"−1.5 to 0 eV": 1.3, "−0.3 to 0 eV": 0.96, "0 to 0.3 eV": 0.6, "0 to 1.5 eV": 0.65}, "shares_at_the_fermi_level_percent": {"Fe 3d": 73, "Gd 5d": 9, "the rest": 18}, "states_at_the_fermi_level_per_eV_per_atom_of_its_element": {"Gd 5d": 0.38, "Gd 4f": 0.012, "Fe 3d": 0.63}}, "ground_state": {"method": "r²SCAN", "program": "our DFT code", "energy_above_hull_meV_per_atom": 4, "magnetic_order": "ferrimagnetic"}, "notes_on_the_results": {"notes": ["Within 1.5 eV of the Fermi level the density of states, per eV and atom and averaged over about 0.1 eV, is highest (1.77) at −1.10 eV. Within 1.5 eV of the Fermi level it is lowest (0.44) at +0.65 eV."]}, "run_times": {"this_property": ["Our DFT code, r²SCAN single point with density of states (6 atoms, 576 k-points, 3,825-point k-mesh for the density of states, spin-polarised): 25 s on 16 vCPUs (AMD EPYC)."]}}